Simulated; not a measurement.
{"formula": "PtSb2", "space_group": "Pa-3", "property": "vacancy", "of": {"defect": "Pt vacancy", "charge": 0}, "method": {"name": "r²SCAN supercell, relaxed in a fixed cell", "program": "dft", "known_error": "In 25 pure metals the vacancy's energy was 0.3 eV from the measured one on average and up to 1.1 eV off; no alloy or metallic compound was checked, and of magnetic compounds only two oxides, whose O vacancies were 0.3 and 0.9 eV too high."}, "notes": ["It is in a supercell of 48 atoms that repeats every 11.3 Å.", "In the compound the chemical potential of Pt is at most its element's, and wherever it is lower, the vacancy costs less by as much.", "The values leave out spin–orbit coupling."], "caution": "The crystal's structure or ground state is in some doubt; see the notes after the results.", "structure": {"cell": {"a": 6.504}, "sites": [["Pt", "4a", 0, 0, 0], ["Sb", "8c", 0.3755, 0.3755, 0.3755]], "relaxed_in": "r²SCAN", "starting_structure": "a measured one from the Crystallography Open Database"}, "values": {"formation_energy_with_its_atom_put_in_its_element_eV": 3.79, "the_same_with_no_atom_moved_eV": 3.95, "element_as": "fcc Pt (space group Fm-3m)", "change_of_net_moment_muB": 0.0}, "ground_state": {"method": "r²SCAN", "program": "dft", "energy_above_hull_meV_per_atom": 0, "magnetic_order": "none"}, "notes_on_the_results": {"notes": ["Relaxing moves the nearest atoms: 6 Sb by 0.06 Å inwards.", "A learned potential (PET-OMat) gave DFT its first guess, and found no other low minimum by pushing the atoms around this vacancy.", "The remaining notes are on the crystal's structure and ground state.", "The ground state's bands, in r²SCAN, touch or overlap only slightly, and that functional can close a real gap."]}, "run_times": {"this_property": ["The learned potential PET-OMat, relaxations of a supercell with a vacancy (47 atoms, 1 defect position): 26 s on 16 vCPUs (AMD EPYC).", "r²SCAN relaxation in a fixed cell, 2 runs (3×3×3 k-mesh): 24 s (48 atoms, 4 steps) and 25 s (47 atoms, 5 steps) on 16 vCPUs (AMD EPYC).", "r²SCAN single point, 4 runs (47 atoms): from 19 s (3×3×3 k-mesh) to 51 s (5×5×5 k-mesh) on 16 vCPUs (AMD EPYC), summing to 2.2 min.", "r²SCAN single point, 2 runs (12 atoms): 7 s (108 k-points) and 18 s (500 k-points) on 4 vCPUs (Intel Xeon 6975P-C).", "Together these used 56 vCPU-minutes.", "Its runs, timed or not, include those on the perfect crystal, but not any shared ones behind its element's energy."]}}